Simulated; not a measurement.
{"material": "amorphous Si₀.₅Zr₀.₅O₁.₇₁N₀.₁₉ on 4H-SiC", "family": "amorphous insulators on GaN and silicon carbide", "design": {"channel": "4H-SiC", "host": "Zr", "guest": "Si", "share": 0.5, "nitrogen": 0.1}, "what": "one periodic stack of amorphous Si₀.₅Zr₀.₅O₁.₇₁N₀.₁₉ and 4H-SiC(0001), with two interfaces", "formula": "Zr18C120H24N8O72Si138", "method": "Quenched from the melt with the learned potential PET-MAD, and partly relaxed in r²SCAN with the channel's inner planes held. The barriers use this stack's line-up, HSE06 edges for the channel, and dielectric-dependent PBE0 edges for the vibrating glass. The channel is two mirrored halves, whose backs are capped with hydrogen and face each other across a gap.", "check_against_measurements": {"summary": "Barriers for holes were compared with 18 photoemission values from three groups, mostly of simple oxides on GaN. A change of insulator within one group's values was 0.63 eV off, against 1.03 eV for predicting no change, but among the metal oxides alone it was hardly better than predicting no change. Barriers for electrons failed the same check (1.6 eV off, no better than no change), and oxynitrides, the interface's own dipole and the other properties are unchecked.", "properties": {"barrier for holes": {"bar": "missed, with an error in a change of 0.63 eV, where 0.5 was allowed and predicting no change gives 1.03", "least_change_taken_as_resolved": "0.65 eV"}}, "failed": {"barrier for electrons": "an error in a change of 1.63 eV, against a bar of 0.50 and 1.60 for predicting no change"}}, "known_limit": "Against 12 measured cases on GaN and SiC, ten of this method's conduction edges were within about 0.8 eV, as often high as low. MgO's was about 3 eV too low, and that of an oxide of Al and Ti 1.5 eV too high. So a change in the barrier for electrons between insulators was no better than predicting none.", "caveats": ["By our own rule, a cell is partly crystallised if its cations' strongest Bragg peak is over half a perfect crystal's. Glassy ones have 0.15 to 0.4 of it, and some lie between.", "The hybrid's gaps of these glasses can miss those of real films by about 2 eV either way. Silica's is 9.9 eV against a measured 8.9 (Afanas'ev and Stesmans, 2000), and MgO's barriers on GaN are 2.3 eV for holes and 0.1 for electrons, against a measured 1.2 and 2.8 (Supardan and colleagues, 2019)."], "against_photoemission": "This very pair wasn't compared. In the check's SiO₂ on 4H-SiC, the insulator's conduction edge over the channel's valence edge is 0.13 eV above one group's measured value, and the barrier for holes is 0.88 eV above one group's measured value. Nitrogen moves the valence edge, and this design may miss by another amount.", "quench_ps": 13.8, "partly_crystallised": false, "strongest_bragg_peak_of_the_cations": 0.224, "barriers_ev": {"electrons": 1.225, "holes": 1.705}, "r2scan_gap_at_one_k_point_ev": 2.699, "largest_force_left_ev_angstrom": 0.116, "structure_from_learned_potential": {"lattice_angstrom": [[9.228, 5.328, 0.0], [-9.228, 5.328, 0.0], [0.0, 0.0, 45.815]], "sites_fractional": [["Si", 0.9993, 0.4982, 0.5989], ["Si", 0.1652, 0.8342, 0.5976], ["Si", 0.9979, 0.9963, 0.5986], ["Si", 0.1638, 0.3336, 0.6004], ["Si", 0.3402, 0.6723, 0.6007], ["Si", 0.3316, 0.167, 0.5989], ["Si", 0.4984, 0.4973, 0.5989], ["Si", 0.6642, 0.8293, 0.5986], ["Si", 0.5, 0.003, 0.5965], ["Si", 0.6625, 0.3321, 0.599], ["Si", 0.8335, 0.6652, 0.5942], ["Si", 0.8319, 0.1677, 0.5994], ["C", 0.1689, 0.6666, 0.5865], ["C", 0.3311, 0.0003, 0.5844], ["C", 0.1637, 0.1663, 0.5859], ["C", 0.3322, 0.5012, 0.5863], ["C", 0.5011, 0.8347, 0.5844], ["C", 0.4978, 0.3321, 0.5843], ["C", 0.6646, 0.6644, 0.5841], ["C", 0.8317, 0.9991, 0.5861], ["C", 0.668, 0.169, 0.5842], ["C", 0.8326, 0.4968, 0.5841], ["C", 0.0001, 0.8339, 0.5826], ["C", 0.9988, 0.3326, 0.5851], ["Si", 0.1674, 0.6664, 0.544], ["Si", 0.3328, 0.0003, 0.5432], ["Si", 0.1661, 0.1668, 0.5439], ["Si", 0.3328, 0.5002, 0.5441], ["Si", 0.5, 0.8332, 0.5433], ["Si", 0.4996, 0.3329, 0.5434], ["Si", 0.6656, 0.6661, 0.543], ["Si", 0.8329, 0.9999, 0.5438], ["Si", 0.6674, 0.1676, 0.5433], ["Si", 0.833, 0.4985, 0.543], ["Si", 0.0005, 0.8341, 0.5423], ["Si", 0.9997, 0.3331, 0.5437], ["C", 0.1667, 0.5, 0.5296], ["C", 0.3333, 0.8333, 0.5296], ["C", 0.1667, 1.0, 0.5296], ["C", 0.3333, 0.3333, 0.5296], ["C", 0.5, 0.6667, 0.5296], ["C", 0.5, 0.1667, 0.5296], ["C", 0.6667, 0.5, 0.5296], ["C", 0.8333, 0.8333, 0.5296], ["C", 0.6667, 1.0, 0.5296], ["C", 0.8333, 0.3333, 0.5296], ["C", 0.0, 0.6667, 0.5296], ["C", 0.0, 0.1667, 0.5296], ["Si", 0.1667, 0.5, 0.4882], ["Si", 0.3333, 0.8333, 0.4882], ["Si", 0.1667, 1.0, 0.4882], ["Si", 0.3333, 0.3333, 0.4882], ["Si", 0.5, 0.6667, 0.4882], ["Si", 0.5, 0.1667, 0.4882], ["Si", 0.6667, 0.5, 0.4882], ["Si", 0.8333, 0.8333, 0.4882], ["Si", 0.6667, 1.0, 0.4882], ["Si", 0.8333, 0.3333, 0.4882], ["Si", 0.0, 0.6667, 0.4882], ["Si", 0.0, 0.1667, 0.4882], ["C", 0.1667, 0.6667, 0.4745], ["C", 0.3333, 0.0, 0.4745], ["C", 0.1667, 0.1667, 0.4745], ["C", 0.3333, 0.5, 0.4745], ["C", 0.5, 0.8333, 0.4745], ["C", 0.5, 0.3333, 0.4745], ["C", 0.6667, 0.6667, 0.4745], ["C", 0.8333, 0.0, 0.4745], ["C", 0.6667, 0.1667, 0.4745], ["C", 0.8333, 0.5, 0.4745], ["C", 0.0, 0.8333, 0.4745], ["C", 0.0, 0.3333, 0.4745], ["Si", 0.1667, 0.6667, 0.4333], ["Si", 0.3333, 0.0, 0.4333], ["Si", 0.1667, 0.1667, 0.4333], ["Si", 0.3333, 0.5, 0.4333], ["Si", 0.5, 0.8333, 0.4333], ["Si", 0.5, 0.3333, 0.4333], ["Si", 0.6667, 0.6667, 0.4333], ["Si", 0.8333, 0.0, 0.4333], ["Si", 0.6667, 0.1667, 0.4333], ["Si", 0.8333, 0.5, 0.4333], ["Si", 0.0, 0.8333, 0.4333], ["Si", 0.0, 0.3333, 0.4333], ["C", 1.0, 0.5, 0.4197], ["C", 0.1667, 0.8333, 0.4197], ["C", 0.0, 0.0, 0.4197], ["C", 0.1667, 0.3333, 0.4197], ["C", 0.3333, 0.6667, 0.4197], ["C", 0.3333, 0.1667, 0.4197], ["C", 0.5, 0.5, 0.4197], ["C", 0.6667, 0.8333, 0.4197], ["C", 0.5, 1.0, 0.4197], ["C", 0.6667, 0.3333, 0.4197], ["C", 0.8333, 0.6667, 0.4197], ["C", 0.8333, 0.1667, 0.4197], ["Si", 1.0, 0.5, 0.3783], ["Si", 0.1667, 0.8333, 0.3783], ["Si", 0.0, 0.0, 0.3783], ["Si", 0.1667, 0.3333, 0.3783], ["Si", 0.3333, 0.6667, 0.3783], ["Si", 0.3333, 0.1667, 0.3783], ["Si", 0.5, 0.5, 0.3783], ["Si", 0.6667, 0.8333, 0.3783], ["Si", 0.5, 1.0, 0.3783], ["Si", 0.6667, 0.3333, 0.3783], ["Si", 0.8333, 0.6667, 0.3783], ["Si", 0.8333, 0.1667, 0.3783], ["C", 0.1667, 0.6667, 0.3646], ["C", 0.3333, 0.0, 0.3646], ["C", 0.1667, 0.1667, 0.3646], ["C", 0.3333, 0.5, 0.3646], ["C", 0.5, 0.8333, 0.3646], ["C", 0.5, 0.3333, 0.3646], ["C", 0.6667, 0.6667, 0.3646], ["C", 0.8333, 0.0, 0.3646], ["C", 0.6667, 0.1667, 0.3646], ["C", 0.8333, 0.5, 0.3646], ["C", 0.0, 0.8333, 0.3646], ["C", 0.0, 0.3333, 0.3646], ["H", 0.1667, 0.6667, 0.3412], ["H", 0.3333, 0.0, 0.3412], ["H", 0.1667, 0.1667, 0.3412], ["H", 0.3333, 0.5, 0.3412], ["H", 0.5, 0.8333, 0.3412], ["H", 0.5, 0.3333, 0.3412], ["H", 0.6667, 0.6667, 0.3412], ["H", 0.8333, 0.0, 0.3412], ["H", 0.6667, 0.1667, 0.3412], ["H", 0.8333, 0.5, 0.3412], ["H", 0.0, 0.8333, 0.3412], ["H", 0.0, 0.3333, 0.3412], ["Si", 0.0011, 0.5006, 0.9997], ["Si", 0.1639, 0.836, 0.9991], ["Si", 0.0013, 0.0035, 0.0015], ["Si", 0.1639, 0.3328, 0.9997], ["Si", 0.3333, 0.6709, 0.0008], ["Si", 0.3323, 0.1742, 0.0002], ["Si", 0.5046, 0.506, 0.9994], ["Si", 0.6641, 0.8363, 0.0032], ["Si", 0.5003, 0.0001, 0.9994], ["Si", 0.6655, 0.3351, 0.9993], ["Si", 0.8353, 0.6767, 0.999], ["Si", 0.835, 0.1715, 1.0], ["C", 0.1655, 0.6693, 0.0132], ["C", 0.3341, 0.0048, 0.0118], ["C", 0.1673, 0.1703, 0.0146], ["C", 0.3337, 0.5015, 0.0123], ["C", 0.498, 0.8362, 0.0156], ["C", 0.5006, 0.3375, 0.0135], ["C", 0.6675, 0.67, 0.0143], ["C", 0.8332, 0.0036, 0.0138], ["C", 0.6661, 0.1683, 0.0128], ["C", 0.8336, 0.5045, 0.0118], ["C", 0.0006, 0.8365, 0.0146], ["C", 0.0008, 0.3356, 0.0146], ["Si", 0.1661, 0.667, 0.0547], ["Si", 0.3335, 0.0009, 0.0543], ["Si", 0.1671, 0.1675, 0.0554], ["Si", 0.3334, 0.5, 0.0545], ["Si", 0.4994, 0.834, 0.0558], ["Si", 0.5, 0.3341, 0.0549], ["Si", 0.6668, 0.6668, 0.0553], ["Si", 0.8335, 0.001, 0.0552], ["Si", 0.6665, 0.1669, 0.0546], ["Si", 0.8335, 0.501, 0.0542], ["Si", 0.0, 0.8334, 0.0552], ["Si", 0.0003, 0.3336, 0.0552], ["C", 0.1667, 0.5, 0.0686], ["C", 0.3333, 0.8333, 0.0686], ["C", 0.1667, 1.0, 0.0686], ["C", 0.3333, 0.3333, 0.0686], ["C", 0.5, 0.6667, 0.0686], ["C", 0.5, 0.1667, 0.0686], ["C", 0.6667, 0.5, 0.0686], ["C", 0.8333, 0.8333, 0.0686], ["C", 0.6667, 1.0, 0.0686], ["C", 0.8333, 0.3333, 0.0686], ["C", 0.0, 0.6667, 0.0686], ["C", 0.0, 0.1667, 0.0686], ["Si", 0.1667, 0.5, 0.1099], ["Si", 0.3333, 0.8333, 0.1099], ["Si", 0.1667, 1.0, 0.1099], ["Si", 0.3333, 0.3333, 0.1099], ["Si", 0.5, 0.6667, 0.1099], ["Si", 0.5, 0.1667, 0.1099], ["Si", 0.6667, 0.5, 0.1099], ["Si", 0.8333, 0.8333, 0.1099], ["Si", 0.6667, 1.0, 0.1099], ["Si", 0.8333, 0.3333, 0.1099], ["Si", 0.0, 0.6667, 0.1099], ["Si", 0.0, 0.1667, 0.1099], ["C", 0.1667, 0.6667, 0.1237], ["C", 0.3333, 0.0, 0.1237], ["C", 0.1667, 0.1667, 0.1237], ["C", 0.3333, 0.5, 0.1237], ["C", 0.5, 0.8333, 0.1237], ["C", 0.5, 0.3333, 0.1237], ["C", 0.6667, 0.6667, 0.1237], ["C", 0.8333, 0.0, 0.1237], ["C", 0.6667, 0.1667, 0.1237], ["C", 0.8333, 0.5, 0.1237], ["C", 0.0, 0.8333, 0.1237], ["C", 0.0, 0.3333, 0.1237], ["Si", 0.1667, 0.6667, 0.1649], ["Si", 0.3333, 0.0, 0.1649], ["Si", 0.1667, 0.1667, 0.1649], ["Si", 0.3333, 0.5, 0.1649], ["Si", 0.5, 0.8333, 0.1649], ["Si", 0.5, 0.3333, 0.1649], ["Si", 0.6667, 0.6667, 0.1649], ["Si", 0.8333, 0.0, 0.1649], ["Si", 0.6667, 0.1667, 0.1649], ["Si", 0.8333, 0.5, 0.1649], ["Si", 0.0, 0.8333, 0.1649], ["Si", 0.0, 0.3333, 0.1649], ["C", 1.0, 0.5, 0.1785], ["C", 0.1667, 0.8333, 0.1785], ["C", 0.0, 0.0, 0.1785], ["C", 0.1667, 0.3333, 0.1785], ["C", 0.3333, 0.6667, 0.1785], ["C", 0.3333, 0.1667, 0.1785], ["C", 0.5, 0.5, 0.1785], ["C", 0.6667, 0.8333, 0.1785], ["C", 0.5, 1.0, 0.1785], ["C", 0.6667, 0.3333, 0.1785], ["C", 0.8333, 0.6667, 0.1785], ["C", 0.8333, 0.1667, 0.1785], ["Si", 1.0, 0.5, 0.2198], ["Si", 0.1667, 0.8333, 0.2198], ["Si", 0.0, 0.0, 0.2198], ["Si", 0.1667, 0.3333, 0.2198], ["Si", 0.3333, 0.6667, 0.2198], ["Si", 0.3333, 0.1667, 0.2198], ["Si", 0.5, 0.5, 0.2198], ["Si", 0.6667, 0.8333, 0.2198], ["Si", 0.5, 1.0, 0.2198], ["Si", 0.6667, 0.3333, 0.2198], ["Si", 0.8333, 0.6667, 0.2198], ["Si", 0.8333, 0.1667, 0.2198], ["C", 0.1667, 0.6667, 0.2336], ["C", 0.3333, 0.0, 0.2336], ["C", 0.1667, 0.1667, 0.2336], ["C", 0.3333, 0.5, 0.2336], ["C", 0.5, 0.8333, 0.2336], ["C", 0.5, 0.3333, 0.2336], ["C", 0.6667, 0.6667, 0.2336], ["C", 0.8333, 0.0, 0.2336], ["C", 0.6667, 0.1667, 0.2336], ["C", 0.8333, 0.5, 0.2336], ["C", 0.0, 0.8333, 0.2336], ["C", 0.0, 0.3333, 0.2336], ["H", 0.1667, 0.6667, 0.2569], ["H", 0.3333, 0.0, 0.2569], ["H", 0.1667, 0.1667, 0.2569], ["H", 0.3333, 0.5, 0.2569], ["H", 0.5, 0.8333, 0.2569], ["H", 0.5, 0.3333, 0.2569], ["H", 0.6667, 0.6667, 0.2569], ["H", 0.8333, 0.0, 0.2569], ["H", 0.6667, 0.1667, 0.2569], ["H", 0.8333, 0.5, 0.2569], ["H", 0.0, 0.8333, 0.2569], ["H", 0.0, 0.3333, 0.2569], ["O", 0.1477, 0.3335, 0.6359], ["O", 0.5058, 0.0165, 0.6316], ["O", 0.9011, 0.0793, 0.8348], ["Si", 0.0127, 0.2463, 0.8392], ["N", 0.5838, 0.4411, 0.7452], ["O", 0.8371, 0.7082, 0.9637], ["O", 0.6631, 0.4873, 0.6873], ["O", 0.7313, 0.246, 0.8946], ["Si", 0.5844, 0.3641, 0.8351], ["O", 0.2287, 0.0273, 0.8624], ["Zr", 0.535, 0.3607, 0.9338], ["O", 0.7181, 0.5003, 0.8502], ["Si", 0.493, 0.8286, 0.9499], ["O", 0.0136, 0.0139, 0.9664], ["Si", 0.9934, 0.8214, 0.6464], ["O", 0.0071, 0.4779, 0.9643], ["Si", 0.7189, 0.5235, 0.7207], ["O", 0.0155, 0.7731, 0.8435], ["O", 0.6576, 0.5357, 0.9104], ["Zr", 0.0864, 0.594, 0.7317], ["O", 0.6498, 0.8055, 0.6343], ["N", 0.2115, 0.8101, 0.7771], ["O", 0.1408, 0.0967, 0.9178], ["O", 0.0805, 0.8066, 0.7301], ["O", 0.9954, 0.1733, 0.756], ["O", 0.3511, 0.6932, 0.9655], ["Zr", 0.3447, 0.5026, 0.8256], ["O", 0.7547, 0.181, 0.7853], ["O", 0.949, 0.3337, 0.8569], ["O", 0.5107, 0.9008, 0.772], ["O", 0.3368, 0.3457, 0.9184], ["O", 0.4876, 0.6689, 0.6875], ["Zr", 0.004, 0.7781, 0.7993], ["Si", 0.9478, 0.8145, 0.7118], ["Si", 0.6517, 0.062, 0.7608], ["O", 0.0949, 0.9658, 0.7766], ["O", 0.4273, 0.3522, 0.8437], ["O", 0.491, 0.9998, 0.8882], ["Si", 0.1931, 0.9314, 0.7551], ["O", 0.106, 0.5126, 0.6961], ["Zr", 0.0159, 0.3361, 0.6677], ["O", 0.963, 0.9687, 0.7181], ["O", 0.8293, 0.1736, 0.6358], ["O", 0.0687, 0.8101, 0.8976], ["Zr", 0.6668, 0.6181, 0.7779], ["Zr", 0.8276, 0.4989, 0.6605], ["O", 0.2568, 0.3912, 0.7631], ["Si", 0.0866, 0.328, 0.7715], ["O", 0.9894, 0.335, 0.9146], ["Zr", 0.6448, 0.1376, 0.6618], ["O", 0.8535, 0.6733, 0.6301], ["N", 0.7281, 0.9992, 0.7356], ["Si", 0.5182, 0.7663, 0.6574], ["Si", 0.9001, 0.3654, 0.8886], ["O", 0.4782, 0.2302, 0.8977], ["N", 0.6573, 0.335, 0.637], ["Si", 0.4556, 0.0922, 0.7212], ["Zr", 0.739, 0.8747, 0.8295], ["Si", 0.9952, 0.3313, 0.9495], ["Zr", 0.7379, 0.3537, 0.769], ["O", 0.3279, 0.203, 0.9637], ["Zr", 0.4066, 0.4648, 0.7314], ["O", 0.4963, 0.4904, 0.6344], ["Zr", 0.4404, 0.7995, 0.8745], ["Zr", 0.6578, 0.7036, 0.9327], ["N", 0.9523, 0.7493, 0.6794], ["O", 0.8588, 0.5894, 0.782], ["O", 0.3073, 0.675, 0.7429], ["O", 0.8258, 0.8105, 0.7952], ["O", 0.5022, 0.9763, 0.9634], ["O", 0.3489, 0.352, 0.6955], ["O", 0.3096, 0.0745, 0.7374], ["O", 0.6097, 0.3768, 0.7999], ["O", 0.5265, 0.5166, 0.9633], ["Si", 0.3402, 0.7603, 0.7759], ["O", 0.5731, 0.2134, 0.8467], ["O", 0.5672, 0.8807, 0.8408], ["O", 0.8429, 0.8138, 0.9131], ["O", 0.4963, 0.1719, 0.6889], ["O", 0.5477, 0.6693, 0.748], ["O", 0.3706, 0.6963, 0.6368], ["O", 0.8467, 0.4848, 0.7283], ["O", 0.8513, 0.1926, 0.9643], ["O", 0.5865, 0.9227, 0.6759], ["O", 0.0206, 0.4324, 0.7616], ["O", 0.6487, 0.3273, 0.9638], ["O", 0.6406, 0.8319, 0.9673], ["O", 0.1507, 0.8374, 0.9639], ["Si", 0.9087, 0.0829, 0.7268], ["Zr", 0.0263, 0.8789, 0.9366], ["N", 0.5216, 0.7787, 0.9173], ["O", 0.142, 0.8334, 0.6332], ["O", 0.9198, 0.5227, 0.8911], ["O", 0.319, 0.6476, 0.8012], ["O", 0.988, 0.9633, 0.6344], ["Zr", 0.459, 0.3306, 0.6625], ["Si", 0.1552, 0.8536, 0.8666], ["Si", 0.2144, 0.2297, 0.9417], ["O", 0.2516, 0.781, 0.8624], ["O", 0.9902, 0.4914, 0.6353], ["O", 0.0917, 0.3311, 0.8079], ["O", 0.757, 0.7712, 0.8606], ["N", 0.5965, 0.1721, 0.7447], ["N", 0.1423, 0.3151, 0.9615], ["Si", 0.5714, 0.1647, 0.8804], ["O", 0.3335, 0.1766, 0.6344], ["O", 0.5524, 0.6138, 0.8115], ["O", 0.1605, 0.2795, 0.8564], ["O", 0.9634, 0.1901, 0.6986], ["Zr", 0.5294, 0.8216, 0.72], ["Zr", 0.8381, 0.6534, 0.8791], ["Zr", 0.2855, 0.2192, 0.8777], ["O", 0.3636, 0.5857, 0.8621], ["O", 0.8206, 0.3249, 0.6796], ["O", 0.4163, 0.9259, 0.7166], ["O", 0.7966, 0.6978, 0.7284]]}, "structure_after_r2scan": {"lattice_angstrom": [[9.228, 5.328, 0.0], [-9.228, 5.328, 0.0], [0.0, 0.0, 45.815]], "sites_fractional": [["Si", 0.9997, 0.4964, 0.5987], ["Si", 0.1649, 0.8322, 0.5974], ["Si", 0.9974, 0.9937, 0.5986], ["Si", 0.1635, 0.3313, 0.6], ["Si", 0.3402, 0.6714, 0.6001], ["Si", 0.3316, 0.1651, 0.5988], ["Si", 0.4982, 0.4955, 0.5987], ["Si", 0.6643, 0.8283, 0.5979], ["Si", 0.5, 0.0009, 0.5964], ["Si", 0.6617, 0.3301, 0.5988], ["Si", 0.833, 0.6637, 0.594], ["Si", 0.832, 0.1652, 0.599], ["C", 0.1688, 0.6654, 0.5863], ["C", 0.3311, 0.9986, 0.5844], ["C", 0.1635, 0.1641, 0.5859], ["C", 0.3321, 0.4997, 0.5862], ["C", 0.5012, 0.8335, 0.5839], ["C", 0.4974, 0.3306, 0.5841], ["C", 0.6645, 0.6629, 0.584], ["C", 0.8322, 0.9976, 0.5858], ["C", 0.6679, 0.1673, 0.5841], ["C", 0.8324, 0.4955, 0.5841], ["C", 0.9997, 0.8321, 0.5825], ["C", 0.9988, 0.3309, 0.5848], ["Si", 0.1674, 0.6662, 0.5439], ["Si", 0.3326, 0.9999, 0.5432], ["Si", 0.1659, 0.1662, 0.5439], ["Si", 0.3328, 0.4999, 0.5441], ["Si", 0.5, 0.833, 0.5431], ["Si", 0.4995, 0.3327, 0.5433], ["Si", 0.6655, 0.6656, 0.5429], ["Si", 0.8331, 0.9997, 0.5437], ["Si", 0.6674, 0.1674, 0.5432], ["Si", 0.8329, 0.4981, 0.543], ["Si", 0.0004, 0.8338, 0.5423], ["Si", 0.9996, 0.3328, 0.5436], ["C", 0.1667, 0.5, 0.5296], ["C", 0.3333, 0.8333, 0.5296], ["C", 0.1667, 1.0, 0.5296], ["C", 0.3333, 0.3333, 0.5296], ["C", 0.5, 0.6667, 0.5296], ["C", 0.5, 0.1667, 0.5296], ["C", 0.6667, 0.5, 0.5296], ["C", 0.8333, 0.8333, 0.5296], ["C", 0.6667, 1.0, 0.5296], ["C", 0.8333, 0.3333, 0.5296], ["C", 0.0, 0.6667, 0.5296], ["C", 0.0, 0.1667, 0.5296], ["Si", 0.1667, 0.5, 0.4882], ["Si", 0.3333, 0.8333, 0.4882], ["Si", 0.1667, 1.0, 0.4882], ["Si", 0.3333, 0.3333, 0.4882], ["Si", 0.5, 0.6667, 0.4882], ["Si", 0.5, 0.1667, 0.4882], ["Si", 0.6667, 0.5, 0.4882], ["Si", 0.8333, 0.8333, 0.4882], ["Si", 0.6667, 1.0, 0.4882], ["Si", 0.8333, 0.3333, 0.4882], ["Si", 0.0, 0.6667, 0.4882], ["Si", 0.0, 0.1667, 0.4882], ["C", 0.1667, 0.6667, 0.4745], ["C", 0.3333, 0.0, 0.4745], ["C", 0.1667, 0.1667, 0.4745], ["C", 0.3333, 0.5, 0.4745], ["C", 0.5, 0.8333, 0.4745], ["C", 0.5, 0.3333, 0.4745], ["C", 0.6667, 0.6667, 0.4745], ["C", 0.8333, 0.0, 0.4745], ["C", 0.6667, 0.1667, 0.4745], ["C", 0.8333, 0.5, 0.4745], ["C", 0.0, 0.8333, 0.4745], ["C", 0.0, 0.3333, 0.4745], ["Si", 0.1667, 0.6667, 0.4333], ["Si", 0.3333, 0.0, 0.4333], ["Si", 0.1667, 0.1667, 0.4333], ["Si", 0.3333, 0.5, 0.4333], ["Si", 0.5, 0.8333, 0.4333], ["Si", 0.5, 0.3333, 0.4333], ["Si", 0.6667, 0.6667, 0.4333], ["Si", 0.8333, 0.0, 0.4333], ["Si", 0.6667, 0.1667, 0.4333], ["Si", 0.8333, 0.5, 0.4333], ["Si", 0.0, 0.8333, 0.4333], ["Si", 0.0, 0.3333, 0.4333], ["C", 1.0, 0.5, 0.4197], ["C", 0.1667, 0.8333, 0.4197], ["C", 0.0, 0.0, 0.4197], ["C", 0.1667, 0.3333, 0.4197], ["C", 0.3333, 0.6667, 0.4197], ["C", 0.3333, 0.1667, 0.4197], ["C", 0.5, 0.5, 0.4197], ["C", 0.6667, 0.8333, 0.4197], ["C", 0.5, 1.0, 0.4197], ["C", 0.6667, 0.3333, 0.4197], ["C", 0.8333, 0.6667, 0.4197], ["C", 0.8333, 0.1667, 0.4197], ["Si", 1.0, 0.5, 0.3783], ["Si", 0.1667, 0.8333, 0.3783], ["Si", 0.0, 0.0, 0.3783], ["Si", 0.1667, 0.3333, 0.3783], ["Si", 0.3333, 0.6667, 0.3783], ["Si", 0.3333, 0.1667, 0.3783], ["Si", 0.5, 0.5, 0.3783], ["Si", 0.6667, 0.8333, 0.3783], ["Si", 0.5, 1.0, 0.3783], ["Si", 0.6667, 0.3333, 0.3783], ["Si", 0.8333, 0.6667, 0.3783], ["Si", 0.8333, 0.1667, 0.3783], ["C", 0.1667, 0.6667, 0.3646], ["C", 0.3333, 0.0, 0.3646], ["C", 0.1667, 0.1667, 0.3646], ["C", 0.3333, 0.5, 0.3646], ["C", 0.5, 0.8333, 0.3646], ["C", 0.5, 0.3333, 0.3646], ["C", 0.6667, 0.6667, 0.3646], ["C", 0.8333, 0.0, 0.3646], ["C", 0.6667, 0.1667, 0.3646], ["C", 0.8333, 0.5, 0.3646], ["C", 0.0, 0.8333, 0.3646], ["C", 0.0, 0.3333, 0.3646], ["H", 0.1667, 0.6667, 0.3412], ["H", 0.3333, 0.0, 0.3412], ["H", 0.1667, 0.1667, 0.3412], ["H", 0.3333, 0.5, 0.3412], ["H", 0.5, 0.8333, 0.3412], ["H", 0.5, 0.3333, 0.3412], ["H", 0.6667, 0.6667, 0.3412], ["H", 0.8333, 0.0, 0.3412], ["H", 0.6667, 0.1667, 0.3412], ["H", 0.8333, 0.5, 0.3412], ["H", 0.0, 0.8333, 0.3412], ["H", 0.0, 0.3333, 0.3412], ["Si", 0.0015, 0.4984, 0.9995], ["Si", 0.1642, 0.8333, 0.999], ["Si", 0.0021, 0.0018, 0.0012], ["Si", 0.1649, 0.3311, 0.9997], ["Si", 0.3338, 0.6688, 0.0007], ["Si", 0.3326, 0.1711, 0.0003], ["Si", 0.5049, 0.503, 0.9994], ["Si", 0.6648, 0.8341, 0.0031], ["Si", 0.5009, 0.9975, 0.9991], ["Si", 0.6658, 0.3323, 0.9993], ["Si", 0.8356, 0.6747, 0.9991], ["Si", 0.8352, 0.1693, 0.9999], ["C", 0.1659, 0.6671, 0.013], ["C", 0.3346, 0.0023, 0.0116], ["C", 0.1679, 0.1685, 0.0145], ["C", 0.3343, 0.4999, 0.0122], ["C", 0.4988, 0.8342, 0.0154], ["C", 0.5008, 0.3349, 0.0135], ["C", 0.6676, 0.6681, 0.0142], ["C", 0.8338, 0.0018, 0.0136], ["C", 0.6664, 0.1659, 0.0128], ["C", 0.8342, 0.5025, 0.0116], ["C", 0.0012, 0.8351, 0.0144], ["C", 0.0011, 0.3338, 0.0145], ["Si", 0.1661, 0.6665, 0.0546], ["Si", 0.3336, 0.0004, 0.0542], ["Si", 0.167, 0.1671, 0.0553], ["Si", 0.3334, 0.4996, 0.0544], ["Si", 0.4995, 0.8336, 0.0557], ["Si", 0.5, 0.3336, 0.0548], ["Si", 0.6668, 0.6664, 0.0552], ["Si", 0.8336, 0.0006, 0.0551], ["Si", 0.6664, 0.1661, 0.0545], ["Si", 0.8337, 0.5007, 0.0541], ["Si", 0.0001, 0.8332, 0.0551], ["Si", 0.0004, 0.3334, 0.0551], ["C", 0.1667, 0.5, 0.0686], ["C", 0.3333, 0.8333, 0.0686], ["C", 0.1667, 1.0, 0.0686], ["C", 0.3333, 0.3333, 0.0686], ["C", 0.5, 0.6667, 0.0686], ["C", 0.5, 0.1667, 0.0686], ["C", 0.6667, 0.5, 0.0686], ["C", 0.8333, 0.8333, 0.0686], ["C", 0.6667, 1.0, 0.0686], ["C", 0.8333, 0.3333, 0.0686], ["C", 0.0, 0.6667, 0.0686], ["C", 0.0, 0.1667, 0.0686], ["Si", 0.1667, 0.5, 0.1099], ["Si", 0.3333, 0.8333, 0.1099], ["Si", 0.1667, 1.0, 0.1099], ["Si", 0.3333, 0.3333, 0.1099], ["Si", 0.5, 0.6667, 0.1099], ["Si", 0.5, 0.1667, 0.1099], ["Si", 0.6667, 0.5, 0.1099], ["Si", 0.8333, 0.8333, 0.1099], ["Si", 0.6667, 1.0, 0.1099], ["Si", 0.8333, 0.3333, 0.1099], ["Si", 0.0, 0.6667, 0.1099], ["Si", 0.0, 0.1667, 0.1099], ["C", 0.1667, 0.6667, 0.1237], ["C", 0.3333, 0.0, 0.1237], ["C", 0.1667, 0.1667, 0.1237], ["C", 0.3333, 0.5, 0.1237], ["C", 0.5, 0.8333, 0.1237], ["C", 0.5, 0.3333, 0.1237], ["C", 0.6667, 0.6667, 0.1237], ["C", 0.8333, 0.0, 0.1237], ["C", 0.6667, 0.1667, 0.1237], ["C", 0.8333, 0.5, 0.1237], ["C", 0.0, 0.8333, 0.1237], ["C", 0.0, 0.3333, 0.1237], ["Si", 0.1667, 0.6667, 0.1649], ["Si", 0.3333, 0.0, 0.1649], ["Si", 0.1667, 0.1667, 0.1649], ["Si", 0.3333, 0.5, 0.1649], ["Si", 0.5, 0.8333, 0.1649], ["Si", 0.5, 0.3333, 0.1649], ["Si", 0.6667, 0.6667, 0.1649], ["Si", 0.8333, 0.0, 0.1649], ["Si", 0.6667, 0.1667, 0.1649], ["Si", 0.8333, 0.5, 0.1649], ["Si", 0.0, 0.8333, 0.1649], ["Si", 0.0, 0.3333, 0.1649], ["C", 1.0, 0.5, 0.1785], ["C", 0.1667, 0.8333, 0.1785], ["C", 0.0, 0.0, 0.1785], ["C", 0.1667, 0.3333, 0.1785], ["C", 0.3333, 0.6667, 0.1785], ["C", 0.3333, 0.1667, 0.1785], ["C", 0.5, 0.5, 0.1785], ["C", 0.6667, 0.8333, 0.1785], ["C", 0.5, 1.0, 0.1785], ["C", 0.6667, 0.3333, 0.1785], ["C", 0.8333, 0.6667, 0.1785], ["C", 0.8333, 0.1667, 0.1785], ["Si", 1.0, 0.5, 0.2198], ["Si", 0.1667, 0.8333, 0.2198], ["Si", 0.0, 0.0, 0.2198], ["Si", 0.1667, 0.3333, 0.2198], ["Si", 0.3333, 0.6667, 0.2198], ["Si", 0.3333, 0.1667, 0.2198], ["Si", 0.5, 0.5, 0.2198], ["Si", 0.6667, 0.8333, 0.2198], ["Si", 0.5, 1.0, 0.2198], ["Si", 0.6667, 0.3333, 0.2198], ["Si", 0.8333, 0.6667, 0.2198], ["Si", 0.8333, 0.1667, 0.2198], ["C", 0.1667, 0.6667, 0.2336], ["C", 0.3333, 0.0, 0.2336], ["C", 0.1667, 0.1667, 0.2336], ["C", 0.3333, 0.5, 0.2336], ["C", 0.5, 0.8333, 0.2336], ["C", 0.5, 0.3333, 0.2336], ["C", 0.6667, 0.6667, 0.2336], ["C", 0.8333, 0.0, 0.2336], ["C", 0.6667, 0.1667, 0.2336], ["C", 0.8333, 0.5, 0.2336], ["C", 0.0, 0.8333, 0.2336], ["C", 0.0, 0.3333, 0.2336], ["H", 0.1667, 0.6667, 0.2569], ["H", 0.3333, 0.0, 0.2569], ["H", 0.1667, 0.1667, 0.2569], ["H", 0.3333, 0.5, 0.2569], ["H", 0.5, 0.8333, 0.2569], ["H", 0.5, 0.3333, 0.2569], ["H", 0.6667, 0.6667, 0.2569], ["H", 0.8333, 0.0, 0.2569], ["H", 0.6667, 0.1667, 0.2569], ["H", 0.8333, 0.5, 0.2569], ["H", 0.0, 0.8333, 0.2569], ["H", 0.0, 0.3333, 0.2569], ["O", 0.1476, 0.3279, 0.6356], ["O", 0.5069, 0.0121, 0.6314], ["O", 0.9097, 0.0599, 0.8357], ["Si", 0.0112, 0.2295, 0.8397], ["N", 0.5926, 0.4181, 0.7464], ["O", 0.8374, 0.7058, 0.9638], ["O", 0.6661, 0.4749, 0.688], ["O", 0.7321, 0.2577, 0.8971], ["Si", 0.587, 0.3512, 0.8358], ["O", 0.2302, 0.019, 0.8623], ["Zr", 0.5353, 0.3507, 0.9339], ["O", 0.7201, 0.4879, 0.8509], ["Si", 0.4951, 0.8237, 0.9498], ["O", 0.0166, 0.0123, 0.9659], ["Si", 0.9927, 0.8172, 0.6464], ["O", 0.0078, 0.4744, 0.964], ["Si", 0.7232, 0.5055, 0.7213], ["O", 0.0213, 0.7614, 0.8439], ["O", 0.6603, 0.5258, 0.9107], ["Zr", 0.0898, 0.5778, 0.7314], ["O", 0.6514, 0.8081, 0.6335], ["N", 0.2136, 0.7936, 0.7765], ["O", 0.1408, 0.0915, 0.9176], ["O", 0.0845, 0.7917, 0.7293], ["O", 0.996, 0.1561, 0.7554], ["O", 0.3521, 0.6895, 0.9653], ["Zr", 0.3442, 0.4866, 0.8264], ["O", 0.7543, 0.1603, 0.7851], ["O", 0.9356, 0.305, 0.8576], ["O", 0.5114, 0.8781, 0.772], ["O", 0.3377, 0.3382, 0.9183], ["O", 0.4936, 0.667, 0.6851], ["Zr", 0.0076, 0.7611, 0.7995], ["Si", 0.9495, 0.7997, 0.712], ["Si", 0.6509, 0.0402, 0.7608], ["O", 0.0944, 0.946, 0.776], ["O", 0.4296, 0.3386, 0.8441], ["O", 0.5121, 0.9945, 0.8892], ["Si", 0.1954, 0.9146, 0.7547], ["O", 0.1071, 0.4978, 0.6956], ["Zr", 0.0128, 0.3224, 0.6671], ["O", 0.9651, 0.9542, 0.7177], ["O", 0.8301, 0.1693, 0.6353], ["O", 0.0728, 0.8052, 0.8981], ["Zr", 0.6705, 0.5984, 0.7786], ["Zr", 0.8298, 0.4946, 0.6596], ["O", 0.2569, 0.367, 0.7663], ["Si", 0.0848, 0.308, 0.7721], ["O", 0.9907, 0.3282, 0.9147], ["Zr", 0.6442, 0.1322, 0.6617], ["O", 0.8529, 0.67, 0.63], ["N", 0.7267, 0.9759, 0.7358], ["Si", 0.5197, 0.7687, 0.6563], ["Si", 0.9027, 0.3586, 0.8887], ["O", 0.4715, 0.2127, 0.8984], ["N", 0.6561, 0.3308, 0.6368], ["Si", 0.4568, 0.0742, 0.7211], ["Zr", 0.7421, 0.86, 0.8289], ["Si", 0.9964, 0.3276, 0.9497], ["Zr", 0.7376, 0.334, 0.7693], ["O", 0.3284, 0.1977, 0.9635], ["Zr", 0.4066, 0.4299, 0.7348], ["O", 0.4971, 0.4862, 0.6343], ["Zr", 0.4477, 0.7911, 0.8747], ["Zr", 0.66, 0.6951, 0.9332], ["N", 0.9512, 0.7391, 0.679], ["O", 0.8637, 0.5715, 0.7828], ["O", 0.3086, 0.6557, 0.7432], ["O", 0.8274, 0.791, 0.7952], ["O", 0.5038, 0.972, 0.9631], ["O", 0.3534, 0.3453, 0.6964], ["O", 0.3118, 0.0604, 0.7375], ["O", 0.6124, 0.3628, 0.8006], ["O", 0.5275, 0.5096, 0.9632], ["Si", 0.3402, 0.7409, 0.776], ["O", 0.5777, 0.202, 0.8478], ["O", 0.5716, 0.8681, 0.8404], ["O", 0.8434, 0.8024, 0.9125], ["O", 0.4963, 0.1584, 0.6894], ["O", 0.544, 0.6388, 0.7469], ["O", 0.3715, 0.6977, 0.636], ["O", 0.8514, 0.4679, 0.7286], ["O", 0.8521, 0.1892, 0.9642], ["O", 0.5866, 0.9214, 0.676], ["O", 0.0271, 0.4163, 0.7611], ["O", 0.6499, 0.3218, 0.9639], ["O", 0.6424, 0.8277, 0.967], ["O", 0.1507, 0.8324, 0.9637], ["Si", 0.9068, 0.0654, 0.7263], ["Zr", 0.0266, 0.8739, 0.9367], ["N", 0.5248, 0.7698, 0.9177], ["O", 0.141, 0.8304, 0.633], ["O", 0.9384, 0.5222, 0.8884], ["O", 0.3155, 0.6288, 0.8017], ["O", 0.9868, 0.959, 0.6345], ["Zr", 0.462, 0.3278, 0.662], ["Si", 0.1587, 0.8454, 0.8672], ["Si", 0.2139, 0.2241, 0.9418], ["O", 0.2616, 0.7795, 0.8635], ["O", 0.9907, 0.4865, 0.635], ["O", 0.0794, 0.3114, 0.8081], ["O", 0.7591, 0.7556, 0.8599], ["N", 0.5972, 0.1509, 0.7448], ["N", 0.1433, 0.3117, 0.9613], ["Si", 0.5758, 0.1584, 0.8818], ["O", 0.3352, 0.1739, 0.6344], ["O", 0.5506, 0.5954, 0.8109], ["O", 0.1661, 0.2769, 0.8557], ["O", 0.956, 0.1726, 0.6981], ["Zr", 0.5259, 0.7995, 0.7197], ["Zr", 0.8413, 0.6429, 0.8795], ["Zr", 0.2857, 0.2098, 0.8782], ["O", 0.3728, 0.5775, 0.8623], ["O", 0.822, 0.32, 0.6789], ["O", 0.4132, 0.9061, 0.7171], ["O", 0.8009, 0.6803, 0.7291]]}, "definitions": "The barrier for holes is the channel's valence edge less the insulator's, and that for electrons is the insulator's conduction edge less the channel's. By our own rule, the glass's valence edge passes over one filled level for every 20 anions, which in oxides usually puts it 0.2 to 0.7 eV under the highest, and with nitrogen can put it further. Its conduction edge passes over up to as many empty levels that are spread over fewer than ten atoms.", "run_times": ["r²SCAN and HSE06 on the channel's crystal (8 atoms): 8 s on 16 vCPUs (Intel Xeon).", "melt, quench and vibrations of the glass with PET-MAD, 6 runs (110 atoms): 989 to 2,189 s each on 4 vCPUs (AMD EPYC, Intel Xeon).", "r²SCAN relaxation of the glass in the DFT code, 6 runs (110 atoms): 156 to 483 s each on 16 vCPUs (AMD EPYC).", "levels of the glass in the DFT code, once with HSE06 and twice with dielectric-dependent PBE0, 6 runs (110 atoms): 229 to 581 s each on 16 vCPUs (AMD EPYC, Intel Xeon).", "melt and quench of the insulator on the channel with PET-MAD, 10 runs (284 atoms): 714 to 1,800 s each on 16 vCPUs (AMD EPYC, Intel Xeon).", "r²SCAN relaxation of the stack in the DFT code, 10 runs (380 atoms): 240 to 315 s each on 16 vCPUs (AMD EPYC)."]}